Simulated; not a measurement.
{"formula": "Y2Mg3Au4", "space_group": "P-3m1", "property": "optical response and colour of a metal", "method": {"name": "r²SCAN", "program": "dft", "known_error": "In our tests on 21 metals, its reflectance near 633 nm missed the measured one by 4 percentage points in the median, but by 19 to 28 in copper, TiN and AuAl₂, and in an earlier test by 38 in VN."}, "notes": ["The spectrum is that of independent particles, without local fields or spin–orbit coupling. The free electrons' damping isn't calculated, but taken as 0.1 eV. The transitions between bands are smeared by 0.1 eV, and their lifetimes, which would smooth peaks and dips, are left out.", "A reflectance is a flat surface's at normal incidence, and the colour is that of its mirror reflection in daylight. They and ε are means over polarisations. The film is free-standing and has that mean ε, and the sunlight is AM1.5G. The sphere is far smaller than the wavelength, and a value for a range is a mean over photon energy.", "r²SCAN puts the filled d bands of Au too high, so any transitions from them begin too low, in a true metal by some tenths of an eV.", "The lowest plasmon is taken as the first energy at which ε₁ rises through zero with an ε₂ under 2, or under 5 if that zero is sharp. The strongest peak of energy loss can lie far higher. Over 8 eV ε₁ often grazes zero, so the plasmon can be many eV wide, and another zero could have counted. Its energy hasn't been tested against measurement."], "structure": {"cell": {"a": 4.695, "c": 9.9}, "sites": [["Y", "2d", "1/3", "2/3", 0.2181], ["Mg", "1a", 0, 0, 0], ["Mg", "2d", "1/3", "2/3", 0.5757], ["Au", "2c", 0, 0, 0.3603], ["Au", "2d", "1/3", "2/3", 0.9198]], "relaxed_in": "r²SCAN", "starting_structure": "a calculated one from the Alexandria database"}, "values": {"unscreened_plasma_energy_of_free_electrons_eV": 4.72, "least_unscreened_plasma_energy_over_polarisations_eV": 4.0, "polarisation_of_plasmon_and_onset": "across c", "lowest_plasmon_eV": 11.76, "interband_onset_eV": null, "reflectance_percent": {"450 nm": 49, "550 nm": 62, "633 nm": 67, "650 nm": 68}, "permittivity_at_633_nm": {"ε1": -11, "ε2": 13}, "interband_ε2": {"0.5 eV": 69, "0.75 eV": 60, "1 eV": 41, "1.25 eV": 28, "1.5 eV": 23, "2 eV": 12, "3 eV": 8.0, "5 eV": 5.5}, "plasmonic_quality_−ε1/ε2_at_633_nm": 0.87, "colour_CIELAB": {"L*": 82, "a*": 2, "b*": 12, "C*": 13}, "sunlight_absorbed_by_an_opaque_piece_percent": 32, "daylight_through_a_10_nm_film_percent": 38, "width_of_hyperbolic_range_eV": 0.0, "absorption_of_a_small_sphere_in_water_um2_per_um3": {"400 to 700 nm": 26, "700 to 1350 nm": 4.2}, "mean_interband_ε2_from_800_to_2500_nm": 43}, "ground_state": {"method": "r²SCAN", "program": "dft", "energy_above_hull_meV_per_atom": 57, "magnetic_order": "none"}, "notes_on_the_results": {"notes": ["The free electrons' plasma energy is 4.72 eV (5.0 across c and 4.0 along c). The plasmon is given for light polarised across c, where the crystal conducts best. With the transitions between bands, the lowest plasmon lies at 11.76 eV, where that polarisation's ε₁ rises through zero and ε₂, with the free electrons' part, is 0.97.", "For light polarised across c, the ε₂ of the transitions between bands is already over 1 at 0.3 eV, the lowest energy that is looked at, so no onset is given. A clear window, in which it stays under 1 just above the plasmon, is looked for only where the plasmon lies under 5 eV.", "At 633 nm, depending on the polarisation, it reflects 64% across c and 74% along c, a contrast of 10 points.", "The absorption of a small sphere of it in water has no strong, clear peak between 0.5 and 5 eV, but rises to 72 μm² per μm³ by 5 eV. The sphere's plasmon needs ε₁ near −3.5 and a small ε₂."]}, "run_times": {"this_property": ["r²SCAN single point with independent-particle optics (9 atoms, 405 k-points, 131 bands, k·p interpolation between the k-points): 68 s on 4 vCPUs (AMD EPYC)."]}}